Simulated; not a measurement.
{"formula": "SiC", "space_group": "F-43m", "property": "sound speeds, the Debye temperature, and rough estimates of the thermal conductivity", "method": {"name": "Christoffel's equation for sound, starting from the crystal as relaxed in r²SCAN+D3", "program": "dft", "run_in": "r²SCAN+D3", "by_quantity": ["Debye temperature, longitudinal speed of sound, transverse speed of sound: r²SCAN+D3, from the elastic constants"], "in_general": "The elastic constants, from strained cells in the ground state's own method, give the speeds and the Debye temperature. Cahill's model gives the conductivity of a glass, and Slack's formula a rough one for the crystal, with no scattering calculated and the anharmonicity guessed from Poisson's ratio. In our test on 51 measured crystals, with r²SCAN's elastic constants, Slack's was typically off by a factor of 2.6, either way. The ground state's own program gives the stresses. Our own scripts fit the elastic constants to them, and apply the published formulas."}, "structure": {"cell": {"a": 4.342}, "sites": [["Si", "4a", 0, 0, 0], ["C", "4c", 0.25, 0.25, 0.25]], "relaxed_in": "r²SCAN+D3", "starting_structure": "a measured one from the Crystallography Open Database"}, "values": {"longitudinal_sound_speed_of_a_polycrystal_in_km/s": 12.46, "shear_sound_speed_of_a_polycrystal_in_km/s": 7.95, "Debye_mean_of_the_sound_speeds_in_km/s": 8.65, "highest_sound_speed_in_any_direction_in_km/s": 13.42, "lowest_sound_speed_in_any_direction_in_km/s": 6.56, "acoustic_impedance_of_a_polycrystal_in_MRayl": 40.5, "Debye_temperature_from_the_elastic_constants_in_K": 1186, "least_lattice_thermal_conductivity_at_300_K_by_Cahill's_model_in_W/(m_K)": 1.72, "lattice_thermal_conductivity_at_300_K_by_Slack's_formula_in_W/(m_K)": 396.0}, "notes_on_the_results": {"notes": ["Sound, from the elastic constants by the DFT code's r²SCAN+D3: in a polycrystal 12.46 km/s lengthwise and 7.95 in shear, from a bulk modulus of 231 GPa, a shear modulus of 205 GPa and a density of 3.25 g/cm³. Its acoustic impedance is 40.5 MRayl.", "The three waves' speeds in km/s are 11.34, 9.04 and 9.04 along a. Over all directions they range from 6.56 to 13.42.", "Debye temperature: 1186 K, from a mean speed of 8.65 km/s, which is over the single crystal's directions and weights the slowest waves most.", "Cahill's model gives 1.72 W/(m K) at 300 K for the conductivity that its lattice would have as a glass, which is roughly the least that it could have.", "Slack's formula gives 400 W/(m K) at 300 K, for 2 atoms in the primitive cell and a Grüneisen parameter of 1.14, which is only guessed from Poisson's ratio, 0.16. No scattering of phonons was calculated."]}, "run_times": {"this_calculation": ["r²SCAN+D3 relaxation in a fixed cell for the elastic constants, 2 runs (2 atoms, 10×10×10 k-mesh, 3 steps): 4 to 5 s each on 4 vCPUs (Intel Xeon)."]}}